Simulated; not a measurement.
{"formula": "BaCaGa2", "space_group": "Pnma", "property": "relaxed structure and formation energy", "method": {"name": "r²SCAN", "program": "dft", "known_error": "On alloys and other crystals with few anions or none in our tests, it missed measured formation enthalpies by 0.05 eV per atom and volumes by 1.5% on average. Its competing phases and elements may have used any of our builds. Put on one zero, their energies agreed within 0.13 meV per atom in nine of ten, but about one magnetic run in fifty ended in another state."}, "notes": ["A learned potential took the relaxation's first steps, and DFT finished it. No distortion of lower symmetry was looked for, except any that an order of spins or orbitals brings, so the crystal may be unstable against one.", "The hull is built from a list of measured and predicted phases of these elements, in the same method. Most of those were relaxed by a learned potential and then loosely by DFT, which in a few left the potential's cell as it was.", "The states at the Fermi level are averaged over about 0.1 eV.", "The formation energy is relative to bcc Ba, fcc Ca and α-Ga.", "Our list of phases has no other structure of this formula, so none was compared."], "structure": {"cell": {"a": 8.317, "b": 7.397, "c": 8.348}, "sites": [["Ba", "4c", 0.0256, 0.25, 0.1722], ["Ca", "4c", 0.1787, 0.25, 0.6743], ["Ga", "8d", 0.1369, 0.5782, 0.4529]], "relaxed_in": "r²SCAN", "before_relaxation": {"source": "a calculated one from the Alexandria database", "space_group": "Pnma", "cell": {"a": 8.29, "b": 7.439, "c": 8.424}, "sites": [["Ba", "4c", 0.0199, 0.25, 0.17], ["Ca", "4c", 0.1743, 0.25, 0.6782], ["Ga", "8d", 0.1415, 0.5746, 0.4528]]}}, "values": {"formation_energy_eV_per_atom": -0.482, "energy_above_hull_meV_per_atom": 29, "cohesive_energy_eV_per_atom": 2.93, "band_gap_eV": 0.0, "states_at_fermi_level_per_eV_per_atom": 0.37, "unenhanced_sommerfeld_coefficient_mJ_per_K2_per_mol_of_atoms": 0.86, "density_g_per_cm3": 4.1, "volume_Å3_per_atom": 32.1, "magnetic_order": "none", "dimensions_of_bonding": 3, "is_polar": false, "nearest_neighbours_Å": {"Ga–Ga": 2.54, "Ca–Ga": 3.06, "Ba–Ga": 3.5}, "neighbours": {"Ba": "8 Ga (6 at 3.50 to 3.64 and 2 at 4.18 Å), 7 Ca at 4.09 to 4.44 Å and 2 Ba at 4.36 Å", "Ca": "6 Ga (2 at 3.06, 2 at 3.07 and 2 at 3.10 Å), 7 Ba at 4.09 to 4.44 Å and 2 Ca at 4.35 Å", "Ga": "2 Ga at 2.54 and 2.67 Å (116° apart), 3 Ca (1 at 3.06, 1 at 3.07 and 1 at 3.10 Å) and 4 Ba (3 at 3.50 to 3.64 and 1 at 4.18 Å)"}, "lowest_mixture_of_other_formulas": [{"formula": "Ca8Ga7", "space_group": "P2_13", "share_of_atoms": 0.469, "formation_energy_eV_per_atom": -0.519, "structure_is_by_analogy": true}, {"formula": "Ba5Ga6", "space_group": "P6_3/mcm", "share_of_atoms": 0.423, "formation_energy_eV_per_atom": -0.515, "structure_is_from": "the Materials Project"}, {"formula": "Ba8Ga7", "space_group": "P2_13", "share_of_atoms": 0.108, "formation_energy_eV_per_atom": -0.468, "structure_is_from": "the Materials Project"}], "energy_above_that_mixture_meV_per_atom": 29}, "notes_on_the_results": {"notes": ["No moments survive from a start with parallel spins."]}, "run_times": {"relaxation_and_ground_state": ["The learned potential PET-MAD, first guess at the structure, which DFT may not use (16 atoms): 14 s on 4 vCPUs (AMD EPYC).", "r²SCAN single point, 2 runs (16 atoms): 22 s (72 k-points, light settings) and 28 s (3×3×3 k-mesh, spin-polarised) on 4 vCPUs.", "r²SCAN single point, 2 runs (16 atoms): 13 s (72 k-points, spin-polarised, light settings) and 17 s (180 k-points) on 16 vCPUs (AMD EPYC).", "r²SCAN relaxation (16 atoms, 96 k-points, 8 steps): 22 s on 16 vCPUs (AMD EPYC).", "r²SCAN single point with band energies (16 atoms, 96 k-points, bands at 114 k-points): 17 s on 16 vCPUs (AMD EPYC).", "Together these used 23 vCPU-minutes."]}}